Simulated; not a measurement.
{"formula": "La3Ag3Bi4", "space_group": "I-43d", "property": "relaxed structure and formation energy", "method": {"name": "r²SCAN+rVV10", "program": "dft"}, "notes": ["A learned potential took the relaxation's first steps, and DFT finished it. No distortion of lower symmetry was looked for, except any that an order of spins or orbitals brings, so the crystal may be unstable against one.", "The values with spin–orbit coupling rest on a further run, with no atom moved. All the others leave it out. In our tests on four compounds of Pb, formation energies lay 0.12 eV per atom below measured enthalpies on average without the coupling, and 0.03 below with it.", "The hull is built from a list of measured and predicted phases of these elements, in the same method. Most of those were relaxed by a learned potential and then loosely by DFT, which in a few left the potential's cell as it was.", "In our tests the cohesive energies of 22 transition metals missed by 0.4 eV per atom on average, and a compound carries its elements' errors in proportion.", "Without spin–orbit coupling, which lowers free atoms of Tl, Pb, Bi and Po, the cohesive energy is too high.", "The formation energy is relative to double hcp La, fcc Ag and rhombohedral Bi.", "Our list of phases has no other structure of this formula, so none was compared.", "Its band edges weren't searched for again with spin–orbit coupling, so its gap with that may be too wide. Its two gaps alone don't show whether spin–orbit coupling has inverted the bands.", "With spin–orbit coupling a gap in r²SCAN+rVV10 is usually too narrow, unless the bands are inverted, so it needn't be nearer the real one than the gap without."], "caution": "Some of these results are doubtful; see the notes after them.", "structure": {"cell": {"a": 10.351}, "sites": [["La", "12a", 0.375, 0, 0.25], ["Ag", "12b", 0.875, 0, 0.25], ["Bi", "16c", 0.085, 0.085, 0.085]], "relaxed_in": "r²SCAN+rVV10", "before_relaxation": {"source": "a calculated one from the Alexandria database", "space_group": "I-43d", "cell": {"a": 10.454}, "sites": [["La", "12a", 0.375, 0, 0.25], ["Ag", "12b", 0.875, 0, 0.25], ["Bi", "16c", 0.0866, 0.0866, 0.0866]]}}, "values": {"formation_energy_eV_per_atom": -0.763, "energy_above_hull_meV_per_atom": 38, "cohesive_energy_eV_per_atom": 4.0, "band_gap_eV": 0.65, "gap_is_direct": false, "least_direct_gap_eV": 0.77, "density_g_per_cm3": 9.44, "volume_Å3_per_atom": 27.73, "magnetic_order": "none", "formation_energy_with_spin_orbit_eV_per_atom": -0.739, "band_gap_with_spin_orbit_eV": 0.41, "least_direct_gap_with_spin_orbit_eV": 0.56, "dimensions_of_bonding": 3, "is_polar": false, "nearest_neighbours_Å": {"Ag–Bi": 2.9, "La–Ag": 3.17}, "neighbours": {"La": "4 Ag at 3.17 Å and 8 Bi (4 at 3.56 and 4 at 3.60 Å)", "Ag": "4 Bi at 2.90 Å and 4 La at 3.17 Å", "Bi": "3 Ag at 2.90 Å and 6 La (3 at 3.56 and 3 at 3.60 Å)"}, "shortest_distances_of_other_pairs_Å": {"Bi–Bi": 3.84}, "lowest_mixture_of_other_formulas": [{"formula": "LaBi", "space_group": "Fm-3m", "share_of_atoms": 0.4, "formation_energy_eV_per_atom": -1.305, "structure_is_from": "the Materials Project"}, {"formula": "LaAgBi2", "space_group": "P4/nmm", "share_of_atoms": 0.4, "formation_energy_eV_per_atom": -0.699, "structure_is_by_analogy": true}, {"formula": "Ag", "share_of_atoms": 0.2}], "energy_above_that_mixture_meV_per_atom": 38}, "notes_on_the_results": {"notes": ["With a gap as narrow as this crystal's, r²SCAN+rVV10 can put the wrong valley lowest, as it does in Ge.", "The relaxed crystal is itself among the listed phases, one built by analogy with a form of La₃Au₃Bi₄.", "No moments survive from a start with parallel spins.", "The band gap is indirect, from a point near k = (0.34, 0, 0) to Γ. At their nearest, the two edges' k-points lie 0.21 Å⁻¹ apart. The least direct gap lies at Γ. Here k is in the reciprocal axes of the conventional cell.", "At its size, the gap in r²SCAN+rVV10 is typically 20 to 40% too narrow, by our tests, and can be under half the real one."], "on_the_method": {"known_error": "On compounds with a large volume per atom in our tests, it missed measured formation enthalpies by 0.06 eV per atom and volumes by 1.7% on average. Its competing phases and elements may have used any of our builds. Put on one zero, their energies agreed within 0.13 meV per atom in nine of ten, but about one magnetic run in fifty ended in another state."}}, "run_times": {"relaxation_and_ground_state": ["The learned potential PET-MAD, first guess at the structure, which DFT may not use (20 atoms): 10 s on 4 vCPUs (Intel Xeon).", "r²SCAN+rVV10 single point, 4 runs (20 atoms): from 15 s (3×3×3 k-mesh) to 44 s (128 k-points) on 4 vCPUs (AMD EPYC), summing to 2.0 min.", "r²SCAN+rVV10 relaxation (20 atoms, 32 k-points, 5 steps): 14 s on 16 vCPUs (AMD EPYC).", "r²SCAN+rVV10 single point with band energies, 3 runs (20 atoms, 4×4×4 k-mesh): from 11 s (bands at 9 k-points) to 19 s (bands at 20 k-points) on 16 vCPUs (AMD EPYC), summing to 48 s.", "r²SCAN+rVV10+SOC single point with band energies (20 atoms, 3×3×3 k-mesh, bands at 7 k-points): 35 s on 16 vCPUs (AMD EPYC).", "Together these used 34 vCPU-minutes."]}}